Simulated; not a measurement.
{"formula": "Hf4Ru3Zn", "space_group": "Pmmm", "property": "optical response and colour of a metal", "method": {"name": "r²SCAN", "program": "dft", "known_error": "In our tests on 21 metals, its reflectance near 633 nm missed the measured one by 4 percentage points in the median, but by 19 to 28 in copper, TiN and AuAl₂, and in an earlier test by 38 in VN."}, "notes": ["The spectrum is that of independent particles, without local fields or spin–orbit coupling. The free electrons' damping isn't calculated, but taken as 0.1 eV. The transitions between bands are smeared by 0.1 eV, and their lifetimes, which would smooth peaks and dips, are left out.", "A reflectance is a flat surface's at normal incidence, and the colour is that of its mirror reflection in daylight. They and ε are means over polarisations. The film is free-standing and has that mean ε, and the sunlight is AM1.5G. The sphere is far smaller than the wavelength, and a value for a range is a mean over photon energy. The dip is the lowest clear local minimum from 390 to 750 nm, and its place is only rough.", "The lowest plasmon is taken as the first energy at which ε₁ rises through zero with an ε₂ under 2, or under 5 if that zero is sharp. The strongest peak of energy loss can lie far higher. Over 8 eV ε₁ often grazes zero, so the plasmon can be many eV wide, and another zero could have counted. Its energy hasn't been tested against measurement."], "values": {"unscreened_plasma_energy_of_free_electrons_eV": 3.36, "least_unscreened_plasma_energy_over_polarisations_eV": 2.8, "polarisation_of_plasmon_and_onset": "along a", "lowest_plasmon_eV": 15.49, "interband_onset_eV": null, "reflectance_percent": {"450 nm": 48, "550 nm": 52, "633 nm": 58, "650 nm": 58}, "permittivity_at_633_nm": {"ε1": 2.0, "ε2": 29}, "dip_in_reflectance": {"wavelength_nm": 400, "reflectance_percent": 46}, "interband_ε2": {"0.5 eV": 17, "0.75 eV": 18, "1 eV": 28, "1.25 eV": 34, "1.5 eV": 35, "2 eV": 27, "3 eV": 16, "5 eV": 13}, "colour_CIELAB": {"L*": 78, "a*": 3, "b*": 5, "C*": 6}, "sunlight_absorbed_by_an_opaque_piece_percent": 45, "daylight_through_a_10_nm_film_percent": 21, "width_of_hyperbolic_range_eV": 0.0, "absorption_of_a_small_sphere_in_water_um2_per_um3": {"400 to 700 nm": 12, "700 to 1350 nm": 3.2}, "mean_interband_ε2_from_800_to_2500_nm": 27}, "structure": {"cell": {"a": 3.232, "b": 4.595, "c": 9.207}, "sites": [["Hf", "1a", 0, 0, 0], ["Hf", "1c", 0, 0, 0.5], ["Hf", "2r", 0, 0.5, 0.2461], ["Ru", "1f", 0.5, 0.5, 0], ["Ru", "2s", 0.5, 0, 0.2497], ["Zn", "1h", 0.5, 0.5, 0.5]], "relaxed_in": "r²SCAN", "starting_structure": "a calculated one from the Alexandria database"}, "ground_state": {"method": "r²SCAN", "program": "dft", "energy_above_hull_meV_per_atom": 24, "magnetic_order": "none"}, "notes_on_the_results": {"notes": ["The free electrons' plasma energy is 3.36 eV (3.8 along a, 3.4 along b and 2.8 along c). The plasmon is given for light polarised along a, where the crystal conducts best. That polarisation's ε₁ first rises through zero at 0.62 eV, but with an ε₂ of 20 that is too damped to count as a plasmon. The lowest zero that is sharp, or has little loss, is the plasmon at 15.49 eV.", "Up to 8 eV, the mean ε₂ of the transitions between bands has a local peak of 35 at 1.4 eV. For light polarised along a, the ε₂ of the transitions between bands is already over 1 at 0.3 eV, the lowest energy that is looked at, so no onset is given. A clear window, in which it stays under 1 just above the plasmon, is looked for only where the plasmon lies under 5 eV.", "At 633 nm, by axis, ε is 7.1 + 24i along a, −2.5 + 27i along b and 1.4 + 35i along c. Depending on the polarisation, it reflects 53% along a, 60% along b and 62% along c, a contrast of 9 points.", "The absorption of a small sphere of it in water has no strong, clear peak between 0.5 and 5 eV, but rises to 41 μm² per μm³ by 5 eV. The sphere's plasmon needs ε₁ near −3.5 and a small ε₂.", "From 1.84 eV to 2.33 eV, ε₁ is negative for one polarisation and positive for another, and that is the widest of several such stretches. But to count as hyperbolic it has to be larger in size than ε₂ in both, and no such range is 0.05 eV wide. Within that stretch it comes nearest at 2.12 eV, where ε is 6.1 + 22i along a, −0.32 + 20i along b and −4.9 + 26i along c."]}, "run_times": {"this_property": ["r²SCAN single point with independent-particle optics (8 atoms, 420 k-points, 210-point k-mesh for the optics, 160 bands, k·p interpolation between the k-points): 2.3 min on 4 vCPUs (AMD EPYC)."]}}